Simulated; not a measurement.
{"property": "XPS core-level shifts at a defect", "host": "cubic BN", "formula": "BN", "space_group": "F-43m", "defect": "C on a site of N next to an interstitial H", "symbol": "C_N–H_i(0)", "charge": 0, "series": ["Core-level shifts of C in cubic BN", "Core-level shifts of the host's atoms around a guest on a site of N next to an interstitial H in cubic BN"], "method": "Every value is calculated by DFT, and not measured, in the plane-wave PAW program VASP 6.6.1. The cell has 216 sites, on a lattice from r²SCAN in our DFT code, with one mean-value k-point, a cutoff of 410 eV and the PAW files B_GW, C, H and N. The start is the lowest state of this charge in an earlier search of many sites, shapes and spins, in r²SCAN and HSE06. Its relaxation is in the meta-GGA r²SCAN, as a closed shell. That state's bonds, charges and core levels are used to choose at most three atoms, within 5.5 Å of the defect. On that structure, r²SCAN, the screened hybrid HSE06 and the GGA PBEsol give each one's binding energy as the difference of two total energies (ΔSCF), without and with a whole core hole. Its electron leaves the cell, the valence electrons relax, and the atoms and the other core electrons are held. The hole has no spin, and there is no spin–orbit coupling. Such an energy holds a constant of the PAW file, so only its shift is given, from a reference in the same supercell. Our own code aligns each cell with the perfect one by its far atoms' core levels, and takes out the potential of a charged defect's images, as Kumagai and Oba's point charges (Phys. Rev. B 89, 195205) in the crystal's calculated static permittivity. Bader charges are from critic2, with the smooth valence density summed in the whole density's basins, so they can differ from all-electron ones. The warm-ups start from neutral atoms' density, which in a charged cell draws a harmless warning from VASP's mixer (BRMIX).", "definitions": "A positive shift is to a higher binding energy. It's that between two peaks of one sample, with one Fermi level, in the limit of few defects. A defect that moves the Fermi level also moves all the peaks together, which isn't counted. A charged defect's own potential is counted, with no screening by free carriers or by a nearby defect of the other sign. The initial-state part is from the Kohn–Sham core level in the ground state, and the screening part is the rest, which is negative where the electrons screen the hole better than at the reference. The final state is the one that an SCF with a closed shell reached, and there are no satellites, widths or intensities. Few atoms lie beside a dilute defect, so a shift doesn't show that its peak could be seen. A small v is a vacancy.", "lab_check": "This method missed its lab check, whose mark was a mean miss of 25%. On 36 shifts of a host's atom with one or two known bonds changed, r²SCAN's mean miss was 0.63 eV, or 56% of the measured shifts' mean size (59% in HSE06 and 52% in PBEsol). Of the 34 that were measured at 0.3 eV or more, it gave 33 the right sign and 1 almost no shift, but it gave the smaller shift of Si–H in silicon the wrong sign. All are lines of O, C, Si, Ge or As, so no metal's line was checked, and none was measured at a lone defect in a bulk crystal. They are of the same bond at a surface, at an interface or in a film, where its strain, screening and charge differ. Our shift was too large in 13 of the 14 where our defect was charged (mostly O–H), and too small in 15 of the 22 where it was neutral. On 6 shifts between two forms of a guest, mostly in heavily doped or implanted samples, r²SCAN's mean miss was 2.55 eV (89%), with every sign right. Most of that miss is from two shifts in SiO₂ between forms of opposite charge, which it made about 2.5 times too large.", "known_error": "In our tests in r²SCAN, a cell about twice as large moved 35 shifts at 16 charged defects by a mean 0.02 eV (1.5% of their mean size) and at most 0.08, and 12 shifts at 6 neutral ones by a mean 0.04 eV (6%) and at most 0.15, at a deep defect in silicon. A cutoff of 600 eV with harder PAW files for the light elements moved 20 shifts by a mean 0.01 eV (0.7%). Like atoms' core levels in the perfect cells differ by up to 0.04 eV, and mostly by under 0.01, so a shift of under 0.1 eV means little. Searching 61 defects again, with three times the random moves, found a lower state at 7 of their 183 stable charges (4%).", "notes": ["H has no core level.", "In our test on one pair of gas molecules, the frozen core of this PAW file for B made the B 1s shift 7% larger than all-electron ΔSCF's in PySCF."], "lines": [{"line": "C 1s", "atom": "C2", "which": "the defect's own C", "neighbours_in_r²SCAN": "1 H at 1.07 Å and 4 B at 1.56 to 1.69 Å", "Bader_charge_in_r²SCAN_e": -1.89, "against": "the line of C_N(-1) in the same crystal", "shift_eV": {"r²SCAN": 2.84, "HSE06": 2.87, "PBEsol": 2.78}, "agreement_between_methods": "The three methods agree on the sign. They span 0.09 eV, or 3% of their mean size.", "parts_in_r²SCAN_eV": {"initial_state": 2.92, "screening": -0.08}, "alignment_and_images_included_in_r²SCAN_eV": 0.55, "reference_sites_in_r²SCAN": [{"neighbours": "4 B at 1.55 Å", "Bader_charge_e": -2.47}]}, {"line": "B 1s", "atom": "B5", "which": "the B whose bonds the defect changes most, or one of several such, which is on or near a site of its own, 1.6 Å from the nearest part of the defect", "neighbours_in_r²SCAN": "1 C at 1.56 Å and 3 N at 1.56 to 1.57 Å", "Bader_charge_in_r²SCAN_e": 2.12, "against": "the line of B in the perfect crystal", "shift_eV": {"r²SCAN": -0.92, "HSE06": -0.94, "PBEsol": -0.89}, "agreement_between_methods": "The three methods agree on the sign. They span 0.05 eV, or 5% of their mean size.", "parts_in_r²SCAN_eV": {"initial_state": -0.85, "screening": -0.07}, "alignment_and_images_included_in_r²SCAN_eV": 0.02, "reference_sites_in_r²SCAN": [{"neighbours": "4 N at 1.56 Å", "Bader_charge_e": 2.19}]}, {"line": "N 1s", "atom": "N7", "which": "of the N at and around the defect, the one with the largest initial-state shift, which is on or near a site of its own, 1.9 Å from the nearest part of the defect", "neighbours_in_r²SCAN": "4 B at 1.55 to 1.58 Å", "Bader_charge_in_r²SCAN_e": -2.18, "against": "the line of N in the perfect crystal", "shift_eV": {"r²SCAN": 0.07, "HSE06": 0.08, "PBEsol": 0.08}, "agreement_between_methods": "The three methods agree that it's within 0.1 eV of zero. They span 0.01 eV.", "parts_in_r²SCAN_eV": {"initial_state": 0.15, "screening": -0.08}, "alignment_and_images_included_in_r²SCAN_eV": 0.02, "reference_sites_in_r²SCAN": [{"neighbours": "4 B at 1.56 Å", "Bader_charge_e": -2.19}]}], "structure_in_r²SCAN": {"shape": "One H lies between the sites, with 1 C at 1.07 Å and 2 B at 1.40 to 1.41 Å. One C lies on a 4-fold site of N, with 1 H at 1.07 Å and 4 B at 1.56 to 1.69 Å. Those two atoms are 1.07 Å apart.", "largest_force_eV_per_Å": 0.02, "triplet_above_the_closed_shell_at_this_structure_and_k_point_eV": 5.4, "nearest_and_most_shifted_atoms": {"columns": "atom, x, y and z (Å from the defect's middle), Bader charge (e), and initial-state shift (eV; B 1s, C 1s and N 1s) from its own site in the perfect crystal, or for one of the defect's own atoms from its reference", "rows": ["H1 -0.531 -0.050 0.050 -0.07 –", "C2 0.531 0.050 -0.050 -1.89 +2.92", "B3 -0.422 1.044 0.925 +2.12 +0.07", "B4 -0.422 -0.925 -1.044 +2.12 +0.07", "B5 1.394 -0.871 0.871 +2.12 -0.85", "B6 1.381 0.981 -0.981 +2.13 -0.70", "N7 -1.331 0.066 1.777 -2.18 +0.15", "N8 -1.331 -1.777 -0.066 -2.18 +0.15", "B9 -2.232 -0.853 0.853 +2.19 +0.22", "N10 -1.325 1.880 -0.042 -2.19 +0.12", "N11 -1.325 0.042 -1.880 -2.19 +0.12", "B12 -2.223 0.957 -0.957 +2.19 +0.20", "N13 2.298 0.055 -1.870 -2.19 -0.10", "N14 2.298 1.870 -0.056 -2.19 -0.10", "N15 2.303 -1.767 -0.051 -2.19 -0.12", "N16 2.303 0.050 1.767 -2.19 -0.12"]}, "references": {"C_N(-1)": "One C lies on a 4-fold site of N, with 4 B at 1.55 Å."}, "primitive_cell_Å": ["1.8049 -1.8049 0.0000", "-1.8049 0.0000 -1.8049", "1.8049 1.8049 0.0000"], "supercell_matrix": [[-3, 0, 3], [-3, 0, -3], [-3, -6, -3]], "nearest_image_Å": 10.8}, "run_times": ["r²SCAN relaxation in VASP, with core levels and a triplet's single point, 2 runs (216 to 217 atoms): 318 to 383 s each on 16 vCPUs (AMD EPYC).", "r²SCAN relaxation of the perfect cell in VASP, with core levels (216 atoms): 154 s on 16 vCPUs (AMD EPYC).", "r²SCAN single point in VASP, and its Bader charges in critic2, 3 runs (216 to 217 atoms): 117 to 168 s each on 16 vCPUs (AMD EPYC, Intel Xeon).", "r²SCAN single points without a core hole and with each, in VASP, from a semilocal warm-up, 4 runs (216 to 217 atoms): 161 to 494 s each on 16 vCPUs (AMD EPYC).", "HSE06 single point without a core hole, in VASP, from a semilocal warm-up, 3 runs (216 to 217 atoms): 381 to 613 s each on 16 vCPUs (AMD EPYC, Intel Xeon).", "HSE06 single point with a core hole, in VASP, from a semilocal warm-up, 6 runs (216 to 217 atoms): 319 to 532 s each on 16 vCPUs (AMD EPYC, Intel Xeon).", "PBEsol single points without a core hole and with each, in VASP, from a semilocal warm-up, 4 runs (216 to 217 atoms): 101 to 328 s each on 16 vCPUs (AMD EPYC).", "PBEsol single point without a core hole, in VASP, from a semilocal warm-up (216 atoms): 150 s on 16 vCPUs (AMD EPYC)."]}